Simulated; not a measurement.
{"formula": "YAg2", "space_group": "I4/mmm", "property": "a structure, formation energy and energy above competing phases from up to four learned potentials", "method": {"name": "a look by learned potentials, starting from the crystal as relaxed in r²SCAN", "program": "UPET 0.3.1; MACE 0.3.16; ASE 3.30", "run_in": "the learned potential PET-MAD", "as_run": ["Learned potentials relaxed the crystal again, with its symmetry kept, so the structure and all values here come from their relaxations and not from DFT's. They give no moments and no gap. This is PET-MAD's structure."], "in_general": "Up to four learned potentials, and not DFT, relax the crystal, its elements and its likeliest competing phases: PET-MAD 1.6 and PET-OMATPES, which learned r²SCAN, and PET-OMat and MACE-MPA-0, which learned PBE. The first that suits it gives the values. None has dispersion or tells magnetic orders apart. For nine in ten dense, nonmagnetic crystals, volume was within 1% of r²SCAN's, and energy above competing phases within 25 meV per atom. ASE relaxes each structure, and our own scripts compare their energies. A gas is taken as a solid, with a fixed correction to r²SCAN's gas in the potentials that learned that functional."}, "notes": ["potential | learned from | space group | volume (Å³ per atom) | formation energy (eV per atom) | height above the lowest mixture (meV per atom) | height above the formula's lowest other listed structure (meV per atom)", "Fixed settings of the potentials' relaxations of a crystal and its competing phases, unless a run says otherwise: BFGS moves the atoms and the cell together, in steps of up to 0.15 Å, until the forces are under 0.003 eV/Å or ten energies in a row lie within 0.04 meV per atom. It stops after 300 steps, or fewer in a cell of over 20 atoms, and has then settled only if its energy moved by under 2 meV per atom in the last fifth of those steps."], "values": {"volume_in_a_learned_potential_at_its_own_relaxed_structure_in_Å³_per_atom": 21.34, "formation_energy_in_a_learned_potential_at_its_own_relaxed_structures_in_eV_per_atom": -0.311, "energy_above_competing_phases_in_a_learned_potential_at_its_own_relaxed_structures_in_meV_per_atom": -11}, "structure": {"cell": {"a": 3.715, "c": 9.226}, "sites": [["Y", "2a", 0, 0, 0], ["Ag", "4e", 0, 0, 0.3291]], "relaxed_in": "r²SCAN", "starting_structure": "a calculated one from the Materials Project"}, "notes_on_the_results": {"notes": ["Learned potentials relaxed the crystal again, with its symmetry kept, so the structure and all values here come from their relaxations and not from DFT's. They give no moments and no gap. This is PET-MAD's structure.", "Relaxed YAg₂: space group I4/mmm, 3 atoms in the primitive cell, 21.34 Å³ per atom, 7.90 g/cm³", "{\"group\": \"I4/mmm\", \"cell\": {\"a\": 3.728, \"c\": 9.212}, \"sites\": [[\"Y\", \"2a\", 0, 0, 0], [\"Ag\", \"4e\", 0, 0, 0.3288]]}", "Neighbours: Y has 10 Ag (2 at 3.03 and 8 at 3.07 Å). Ag has 5 Ag (4 at 3.01 and 1 at 3.15 Å) and 5 Y (1 at 3.03 and 4 at 3.07 Å). The shortest Y–Y distance is 3.73 Å.", "PET-MAD | r²SCAN | I4/mmm | 21.34 | −0.311 | −11 | −17", "PET-OMATPES | r²SCAN | I4/mmm | 21.25 | −0.330 | −31 | −43", "PET-OMat | PBE | I4/mmm | 21.66 | −0.348 | −27 | −44", "MACE-MPA-0 | PBE | I4/mmm | 21.80 | −0.338 | −27 | −41", "Each potential's energies are on its own scale. It relaxed the elements too, and the listed phases that were likeliest to compete: 13 compounds of other formulas and one other structure of this formula. In PET-MAD the energy above these competing phases is −11 meV per atom, which is the height above the mixture.", "In PET-MAD and PET-OMATPES, the lowest mixture is 60% Y₇Ag₁₀ (structure by analogy, space group Cmce) and 40% Y₁₄Ag₅₁ (from the Materials Project, space group P-6), by atoms. In PET-OMat and MACE-MPA-0, it is 52% Y₇Ag₁₀ (structure by analogy, space group Cmce) and 48% YAg₃ (structure by analogy, space group Pmmn), by atoms. In each potential, the formula's lowest other listed structure is YAg₂ (structure by analogy, space group Imma).", "Relaxing the crystal took 10 steps in PET-MAD, 9 steps in PET-OMATPES (from PET-MAD's result), 9 steps in PET-OMat and 10 steps in MACE-MPA-0."]}, "run_times": {"this_calculation": ["The learned potentials MACE-MPA-0, PET-MAD, PET-OMat and PET-OMATPES, relaxation in each, 19 runs: from 15 s (2 atoms) to 57 s (65 atoms) on 4 vCPUs (AMD EPYC), summing to 8.9 min."]}}